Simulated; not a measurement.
{"formula": "Ru", "space_group": "P6_3/mmc", "property": "the elastic constants, and the bulk, shear and Young's moduli", "method": {"name": "small strains, starting from the crystal as relaxed in PBE+D3", "program": "our DFT code", "run_in": "PBE+D3", "as_run": ["Our DFT code strained the relaxed crystal, in PBE+D3."], "in_general": "The cell is strained slightly along each independent direction, its atoms are relaxed, and the elastic constants are read from the stresses, in the ground state's own method and magnetic order. The moduli are Hill's means for a dense polycrystal at 0 K. They say how a perfect crystal gives at first, and nothing of when it yields or breaks. Our DFT code, VASP or ABINIT gives the forces and stresses, and our own scripts fit the constants to them. Outside our DFT code they also relax the atoms, and they correct VASP's stress for its cutoff."}, "notes": ["Our DFT code strained the relaxed crystal, in PBE+D3."], "values": {"bulk_modulus_in_GPa": 336, "shear_modulus_in_GPa": 212, "Young's_modulus_in_GPa": 525}, "structure": {"cell": {"a": 2.699, "c": 4.262}, "sites": [["Ru", "2c", "1/3", "2/3", 0.25]], "relaxed_in": "PBE+D3", "starting_structure": "a measured one from the Crystallography Open Database"}, "notes_on_the_results": {"notes": ["Elastic constants in GPa (atoms relaxed under strains of about 2%, x along a and y in the plane of a and b): C₁₁ = 612, C₁₂ = 196, C₁₃ = 180, C₃₃ = 690, C₄₄ = 200.", "A polycrystal, by Hill's mean: bulk modulus 336 GPa, shear modulus 212 GPa, Young's modulus 525 GPa, Poisson's ratio 0.24."]}, "run_times": {"this_calculation": ["Our DFT code, PBE+D3 relaxation in a fixed cell for the elastic constants, 2 runs (2 atoms, 17,100 k-points, 1 step): 3 to 4 s each on 4 vCPUs (AMD EPYC).", "Our DFT code, PBE+D3 relaxation in a fixed cell for the elastic constants, 2 runs (2 atoms, 17,100 k-points, 3 steps): 13 to 18 s each on 16 vCPUs (AMD EPYC).", "Together these used 8.7 vCPU-minutes."]}}